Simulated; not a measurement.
{"formula": "PbMgOsO6", "space_group": "P312", "property": "orbital make-up of the electronic states", "method": {"name": "r²SCAN, with Löwdin's projections of the states", "program": "our DFT code", "known_error": "In our tests on 61 crystals, our DFT code and VASP agreed within 0.05 eV on a centre and 1 point on a share nine times in ten, but another choice of orbitals often changes a share by 10 to 60% of itself, and typically moves a centre by 0.1 eV, or by 0.3 for an early metal's d and 0.7 for a metal's p."}, "notes": ["Our DFT code projects the states on free atoms' orbitals, made orthogonal by Löwdin's method, and our own script averages over energy, so counts and shares are approximate.", "A shell's centre is the mean energy of the middle 80% of its filled states, over all its element's atoms, and its marks are the means around their 10% and 90% points. Its count includes its share of the bonds, so a formally empty shell has one too.", "What a shell has below the lowest energy that is counted, as in the 2s bands of N, O and F, is left out, so its count can be short.", "Energies are from the Fermi level, and states are counted down to −12 eV, or −17 for Pb 6s. A shell may have gaps between its marks, so its centre is a mean and needn't be a level. Weight in a distant band can pull a mark far out, and the centre too.", "Densities of states are of both spins, and are converged to about 5%, except beside narrow peaks and in dips. Those at the Fermi level are averaged over about 0.1 eV, so beside a steep edge they take in its tail.", "The rest of the states lies in shells that aren't named, such as most elements' outer s, or in no orbital, as between the atoms. Most metals' empty p shells aren't projected on, so their neighbours' counts and shares take in part of that weight.", "These states are calculated without spin–orbit coupling, which would split Os 5d and Pb 6p."], "caution": "The crystal's structure or ground state is in some doubt; see the notes after the results.", "structure": {"cell": {"a": 5.226, "c": 4.994}, "sites": [["Pb", "1a", 0, 0, 0], ["Mg", "1d", "1/3", "2/3", 0.5], ["Os", "1f", "2/3", "1/3", 0.5], ["O", "6l", 0.3937, 0.0268, 0.7131]], "relaxed_in": "r²SCAN", "starting_structure": "a calculated one from the Alexandria database"}, "values": {"filled_shells": {"Pb 6s": {"electrons_per_atom": 1.7, "centre_eV": -5.99, "lower_mark_eV": -8.5, "upper_mark_eV": -0.9}, "Pb 6p": {"electrons_per_atom": 0.8, "centre_eV": -4.43, "lower_mark_eV": -7.2, "upper_mark_eV": -2.2}, "Os 5d": {"electrons_per_atom": 4.7, "centre_eV": -6.67, "lower_mark_eV": -7.5, "upper_mark_eV": -3.9}, "O 2p": {"electrons_per_atom": 4.9, "centre_eV": -3.59, "lower_mark_eV": -7.0, "upper_mark_eV": -1.7}}, "states_at_the_fermi_level_per_eV_per_atom": 0.065, "mean_states_per_eV_per_atom_in_ranges_from_the_fermi_level": {"−1.5 to 0 eV": 0.14, "−0.3 to 0 eV": 0.034, "0 to 0.3 eV": 0.31, "0 to 1.5 eV": 0.43}, "shares_at_the_fermi_level_percent": {"O 2p": 43, "Os 5d": 39, "Pb 6p": 9, "Pb 6s": 6, "the rest": 4}, "states_at_the_fermi_level_per_eV_per_atom_of_its_element": {"Pb 6s": 0.033, "Pb 6p": 0.052, "Os 5d": 0.23, "O 2p": 0.042}}, "ground_state": {"method": "r²SCAN", "program": "our DFT code", "energy_above_hull_meV_per_atom": 27, "magnetic_order": "none"}, "notes_on_the_results": {"notes": ["Within 1.5 eV of the Fermi level the density of states, per eV and atom and averaged over about 0.1 eV, is highest (1.06) at +0.80 eV. It stays above half of that from +0.63 to +0.93 eV. Within 1.5 eV of the Fermi level it is lowest (0.031) at −0.15 eV.", "The remaining notes are on the crystal's structure and ground state.", "The ground state's bands, in r²SCAN, touch or overlap only slightly, and that functional can close a real gap.", "Spin–orbit coupling takes the ground state's density of states at the Fermi level from 0.07 to 0.09 per eV per atom."]}, "run_times": {"this_property": ["Our DFT code, r²SCAN single point with density of states (9 atoms, 448 k-points, 2,925-point k-mesh for the density of states): 12 s on 16 vCPUs (AMD EPYC)."]}}